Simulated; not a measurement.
{"formula": "SnNbMoO6", "space_group": "P4_2nm", "property": "magnetic ground state among collinear orders", "method": {"name": "r²SCAN+U (U = 2.7 eV on Mo)", "program": "dft", "known_error": "On oxides and halides with a U in our tests, it told rightly whether a magnet has a net moment or is an antiferromagnet in 158 of 184, missed measured ordered moments by 0.3 μB on average, and gave an order to 10 of 11 that really have none. Its competing phases and elements may have used one too. Put on one zero, their energies agreed within 0.13 meV per atom in nine of ten, but about one magnetic run in fifty ended in another state."}, "notes": ["The moments are spins alone, and a site's is that within a sphere whose radius is about 0.4 of its atom's shortest bond. That holds only a third to three quarters of a 4d or 5d ion's spin.", "The values with spin–orbit coupling rest on a further run, with no atom moved and the spins started along c. All the others leave it out.", "The gap in r²SCAN+U may be too narrow, but a U on Mo or W can also open a gap in a crystal that is really a metal."], "caution": "Some of these results are doubtful; see the notes after them.", "structure": {"cell": {"a": 4.781, "c": 9.5}, "sites": [["Sn", "2a", 0, 0, 0], ["Nb", "2a", 0, 0, 0.3359], ["Mo", "2a", 0, 0, 0.6672], ["O", "4c", 0.1876, 0.1876, 0.1716], ["O", "4c", 0.196, 0.196, 0.4889], ["O", "4c", 0.202, 0.202, 0.8376]], "relaxed_in": "r²SCAN+U (U = 2.7 eV on Mo)", "starting_structure": "a calculated one from the Alexandria database"}, "values": {"magnetic_order": "antiferromagnetic", "kind_of_order_is_decided_in_this_method": true, "net_moment_μB_per_formula_unit": 0.0, "site_moments_μB": {"Nb": [0.03, -0.03], "Mo": [1.74, -1.74]}, "with_spin_orbit": {"sizes_of_spin_moments_μB": {"Mo": 1.74}}, "without_it_on_the_same_k_points": {"sizes_of_spin_moments_μB": {"Mo": 1.74}}, "list_of_orders": [{"order": "the ground state's order (spins opposed in none of the Mo–Mo pairs at 4.78 Å and all at 5.83 Å)", "energy_meV_per_magnetic_atom": -7.9}, {"order": "spins opposed in all of the Mo–Mo pairs at 4.78 Å and half at 5.83 Å", "energy_meV_per_magnetic_atom": -7.7}, {"order": "spins opposed in half of the Mo–Mo pairs at 4.78 Å and half at 5.83 Å", "energy_meV_per_magnetic_atom": -7.5}, {"order": "spins opposed in none of the Mo–Mo pairs at 4.78 Å and half at 5.83 Å", "energy_meV_per_magnetic_atom": -4.1}, {"order": "parallel spins", "energy_meV_per_magnetic_atom": 0}]}, "ground_state": {"method": "r²SCAN+U", "program": "dft", "energy_above_hull_meV_per_atom": 16}, "notes_on_the_results": {"notes": ["By their coarse meshes of k-points, the list's energies can be several meV off.", "Spins are parallel out to 4.78 Å, and opposed in all of the Mo–Mo pairs at 5.83 Å and in none at 6.76 Å. The spins form alternating (001) layers, 4.7 Å apart.", "This is the lowest state found from eight collinear starts. The list's distances and energies, per Mo, are from rougher runs with fewer k-points, on the structure relaxed from parallel spins. With the full k-points, and relaxed only where that promised a gain, this state lies 7.9 meV per Mo below parallel spins. Relaxing this order promised next to no gain, so its structure is the one to which the parallel start relaxed. The list leaves out the state without moments, which lies at +2227."]}}